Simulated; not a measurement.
{"formula": "Mn2NiGa", "space_group": "I-4m2", "property": "Bader charges", "method": {"name": "r²SCAN, with Bader's analysis of the density", "program": "our DFT code", "known_error": "In our tests on over 100 crystals, our DFT code's and VASP's mean charges of an element differed by 0.01 e in the median, and by about 0.3 e at most, in perchlorates, where our DFT code's match a calculation with all the electrons."}, "notes": ["Sites are numbered by element in the order of the structure's list, and are given only where an element's atoms differ by 0.05 e or more.", "A Bader charge is not an oxidation state: in a salt it's usually smaller, and in an alloy it also counts how the atoms share the space.", "Our own script averages the atoms' charges, and gives any maximum of the density on a bond between two like atoms of a non-metal or metalloid to those atoms.", "Electrons between the atoms, as in an electride, count as an atom's unless the density has a maximum there.", "The remaining notes are on the crystal's structure and ground state.", "r²SCAN can give a metal moments that are too large, or that the real one lacks, and can choose the wrong order.", "r²SCAN's large moments on Mn made several metals' volumes over 5% too large in our tests."], "structure": {"cell": {"a": 3.852, "c": 6.908}, "sites": [["Mn", "2a", 0, 0, 0], ["Mn", "2c", 0, 0.5, 0.25], ["Ni", "2b", 0, 0, 0.5], ["Ga", "2d", 0, 0.5, 0.75]], "relaxed_in": "r²SCAN", "starting_structure": "a calculated one from the Alexandria database"}, "values": {"mean_charges_e": {"Mn": 0.36, "Ni": -0.55, "Ga": -0.17}, "charges_of_unlike_sites_e": {"Mn1": 0.3, "Mn2": 0.42}, "mean_basin_volumes_Å3": {"Mn": 11.9, "Ni": 13.4, "Ga": 14.0}}, "ground_state": {"method": "r²SCAN", "program": "our DFT code", "energy_above_hull_meV_per_atom": 26, "magnetic_order": "ferrimagnetic"}, "run_times": {"this_property": ["Our DFT code, r²SCAN single point with Bader charges (4 atoms, 4,500 k-points, spin-polarised): 2.5 min on 4 vCPUs (AMD EPYC)."]}}